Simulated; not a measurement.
{"material": "amorphous SiO₂/largely crystalline HfO₂ with an oxide layer of 75% Pa and 25% Nb", "family": "dipole layers between amorphous silica and largely crystalline hafnia", "design": {"dopant": "Nb", "codopant": "Pa", "share": 75}, "added_cations_1e14_per_cm2": {"Nb": 1.81, "Pa": 5.44}, "method": "Learned potentials made this structure. NEP89 quenched the two films, and PET-MAD relaxed them, and then, with every mass set to 25 u, melted the middle of the stack at 5000 K, held it at 3200 K for 4.5 ps, cooled it to 1400 K in 9 ps and then to 100 K, and relaxed it. r²SCAN at 500 eV (PAW, Γ point, dipole correction) then relaxed it for up to 12 steps, towards 0.12 eV/Å. Atoms tagged 0 stayed where the potentials put them, and those tagged 2 moved as one body. The undoped stacks' and crystalline oxides' values were calculated beforehand in the DFT code, with the same PAW files. A threshold shift is the vacuum step of a blank, which is the same stack with a layer of HfO₂, less this stack's.", "check_against_measurements": "This method missed its check: for six elements, differences between mean shifts were 0.32 V off, where 0.25 was allowed and predicting no change gives 0.44. That supports a large change's direction, and not its size. The other quantities are unchecked. No measured shift was compared for Nb. No measured shift was compared for Pa.", "limits": "There is no silicon channel, gate metal or fixed charge, and the layer was put at the interface by hand. The potentials have no explicit long-range electrostatics. PET-MAD's energies favour large dipoles more than r²SCAN's do, so it probably exaggerates differences between layers. The slab's free faces can set its gap. The melt's height is fixed by an assumed volume for each oxide, which the added thickness mostly repeats.", "note": "This is one small glass. Its step scatters from glass to glass by 0.6 to 1.2 V, depending on the layer, so only the mean of many is a prediction. A state's shares are as the DFT code divides it among the atoms, and another division would give other shares.", "zero_of_the_shifts": "The blank only adds HfO₂ to HfO₂, which should shift nothing, yet its vacuum step lies 0.26 ± 0.05 V from that of the stack with no layer, for an unknown cause. So the zero of these shifts is unsure by about that much, and those from the blank were mostly more negative than the measured ones. This layer's mean shift is negative from the blank and positive from the stack with no layer, so the calculation doesn't show which way it moves a threshold.", "threshold_shift_of_all_cells_V": {"mean": -0.155, "standard_error": 0.06, "cells": 128, "mean_from_the_stack_with_no_layer": 0.11}, "r2SCAN": {"vacuum_step_hafnia_less_silica_eV": -1.054, "slab_gap_eV": 2.08, "highest_filled_state_shares": {"Si": 0.0, "O": 0.94, "Hf": 0.05, "Pa": 0.0, "Nb": 0.0}, "lowest_empty_state_shares": {"Si": 0.0, "O": 0.11, "Hf": 0.01, "Pa": 0.88, "Nb": 0.0}, "threshold_shift_V": -0.639, "largest_force_left_eV_per_angstrom": 0.081, "dopants": {"Nb": {"effective_coordination_number": 4.42, "oxygen_bond_angstrom": 1.92, "share_of_its_oxygens_on_Si": 0.4, "share_of_its_oxygens_on_Hf": 0.4}, "Pa": {"effective_coordination_number": 5.84, "oxygen_bond_angstrom": 2.21, "share_of_its_oxygens_on_Si": 0.29, "share_of_its_oxygens_on_Hf": 0.55}}, "Si_O_Si_bridges": 39, "oxygens_on_one_Si": 18, "O_O_bonds": 0}, "structure_from_the_learned_potentials": {"cell_angstrom": [10.5, 10.5, 30.0], "elements": "Si O O O O O Si O O O O O Si Si O Si O O O Si O O O Si O Si Si Si O O Si Si O Si Si Si O O O Si Si O Si O O Si O O O O O Si O Si O O O O Si O Si O Si O O O O O O O O O O O O O O O Hf Hf O O O O O Hf Hf Hf Hf O O O O O O O Hf O Hf Hf O Hf O Hf Hf O O O O O Hf O O O O O O Hf O O O Hf O O Hf Hf O Hf O O Hf O Hf Hf O Hf O O O O O O Hf Hf O O O O O Pa O Pa Pa O O O O Nb Pa O O O O Pa O O Pa O Nb O O O", "tags": "1101111100111111100001001000011101100010000010000010101010100010111001111112221212212121112122112122222122211121121221121211111222122122111222111111111111111111111111111111", "positions_angstrom": [[10.198, 2.825, 11.573], [3.759, 1.667, 12.539], [5.498, 1.942, 7.882], [3.609, 8.443, 14.244], [9.494, 4.163, 11.027], [3.372, 8.12, 9.866], [2.467, 6.834, 9.47], [6.216, 1.8, 11.731], [8.62, 5.064, 6.783], [3.021, 6.167, 8.089], [4.736, 9.259, 11.781], [7.621, 2.683, 15.72], [4.806, 8.102, 10.613], [6.85, 5.168, 13.255], [5.588, 5.262, 15.994], [10.15, 7.446, 13.01], [6.208, 8.463, 15.857], [2.45, 4.68, 5.88], [6.457, 4.384, 8.112], [3.416, 8.642, 6.344], [3.221, 0.674, 7.522], [8.312, 5.866, 9.338], [1.993, 8.897, 7.14], [6.089, 3.212, 7.06], [8.699, 8.809, 16.651], [8.752, 9.887, 7.405], [2.376, 6.126, 6.574], [6.188, 8.374, 7.895], [5.011, 3.895, 6.057], [4.047, 1.552, 9.996], [7.128, 8.988, 17.059], [4.704, 2.272, 11.331], [9.232, 0.253, 6.105], [8.682, 5.552, 10.9], [9.357, 5.384, 14.963], [0.744, 7.982, 7.666], [3.233, 3.182, 7.875], [9.786, 8.64, 7.577], [0.998, 7.464, 9.192], [7.53, 5.58, 7.899], [8.826, 3.444, 6.684], [0.48, 1.343, 7.723], [0.002, 1.269, 6.163], [3.533, 9.895, 5.313], [9.888, 9.05, 12.967], [3.462, 3.5, 6.276], [7.404, 2.807, 6.213], [4.726, 8.61, 7.277], [8.807, 0.345, 8.724], [3.287, 2.171, 5.369], [0.568, 5.71, 20.338], [3.953, 1.818, 8.424], [1.127, 3.201, 12.253], [2.821, 0.724, 5.916], [2.555, 5.68, 10.591], [9.991, 2.781, 5.756], [9.349, 1.985, 12.707], [9.069, 2.975, 8.226], [2.142, 7.699, 14.588], [6.768, 6.92, 7.477], [9.789, 1.638, 8.783], [0.836, 6.633, 6.736], [3.893, 5.301, 11.456], [7.237, 9.408, 7.231], [4.534, 3.87, 11.029], [10.369, 1.855, 10.268], [6.759, 8.274, 18.465], [3.229, 7.18, 5.663], [1.272, 0.677, 5.402], [9.585, 6.706, 11.667], [4.9, 6.579, 11.206], [5.988, 8.437, 9.531], [1.174, 8.624, 15.51], [10.27, 2.653, 17.164], [3.526, 1.735, 18.579], [10.016, 5.355, 24.637], [1.959, 5.361, 24.677], [7.527, 3.613, 22.869], [8.651, 1.336, 16.94], [0.811, 0.105, 24.257], [6.13, 6.492, 13.758], [10.053, 3.604, 22.68], [1.96, 8.854, 24.677], [2.73, 7.02, 19.17], [4.76, 5.367, 24.618], [9.745, 0.119, 20.548], [3.391, 8.86, 23.142], [1.044, 3.722, 20.66], [2.862, 5.682, 17.445], [3.287, 8.815, 20.936], [4.762, 1.866, 24.62], [7.792, 2.615, 18.327], [10.053, 7.107, 22.681], [4.802, 7.112, 22.66], [5.434, 0.377, 14.184], [3.314, 1.925, 21.022], [8.644, 5.362, 23.165], [0.923, 6.297, 17.414], [8.643, 1.863, 23.164], [0.811, 7.107, 24.259], [7.529, 7.114, 22.869], [6.052, 0.115, 24.252], [4.761, 8.864, 24.616], [9.882, 5.47, 18.383], [0.812, 3.606, 24.259], [2.273, 0.107, 22.859], [4.801, 3.61, 22.664], [0.798, 9.15, 20.387], [0.006, 0.31, 16.315], [2.017, 3.786, 18.935], [6.053, 3.614, 24.252], [8.617, 1.782, 21.05], [3.044, 5.032, 21.051], [7.201, 5.364, 24.682], [7.749, 5.348, 18.781], [2.275, 3.61, 22.862], [10.016, 8.863, 24.636], [4.612, 7.958, 19.19], [1.695, 10.249, 18.248], [1.963, 1.856, 24.676], [4.428, 4.667, 18.352], [6.053, 7.114, 24.249], [0.887, 1.424, 20.347], [2.059, 10.32, 13.352], [1.612, 7.335, 20.774], [7.96, 3.576, 20.334], [6.023, 3.435, 20.01], [3.392, 1.859, 23.145], [7.204, 1.866, 24.687], [7.525, 0.116, 22.87], [4.077, 3.608, 20.059], [7.201, 8.866, 24.682], [3.391, 5.362, 23.144], [2.61, 0.173, 20.094], [2.272, 7.11, 22.857], [8.643, 8.865, 23.163], [8.538, 8.92, 21.005], [8.35, 5.433, 21.119], [6.776, 0.12, 17.162], [4.8, 0.113, 22.663], [10.021, 1.856, 24.633], [10.051, 0.103, 22.678], [7.736, 7.199, 20.176], [4.981, 7.078, 15.28], [1.279, 7.25, 13.263], [5.808, 6.958, 20.33], [0.289, 4.703, 14.632], [3.361, 0.577, 16.213], [4.443, 9.969, 18.895], [0.103, 8.914, 17.55], [8.528, 0.566, 14.762], [0.102, 0.212, 14.061], [7.172, 2.02, 13.736], [5.306, 2.406, 16.819], [7.293, 5.349, 11.704], [2.811, 6.391, 15.358], [9.344, 0.055, 18.576], [4.743, 0.751, 17.371], [6.514, 4.136, 17.384], [8.94, 5.276, 16.513], [9.483, 7.394, 18.88], [5.995, 3.783, 13.482], [8.229, 4.672, 14.017], [1.65, 1.962, 17.16], [2.559, 3.847, 16.238], [9.427, 6.896, 14.361], [2.094, 3.842, 14.054], [9.865, 3.734, 19.559], [4.011, 10.295, 13.206], [4.295, 7.202, 17.296], [1.283, 1.974, 14.811], [3.432, 5.141, 12.995]]}, "structure_after_r2SCAN": {"cell_angstrom": [10.5, 10.5, 30.0], "elements": "Si O O O O O Si O O O O O Si Si O Si O O O Si O O O Si O Si Si Si O O Si Si O Si Si Si O O O Si Si O Si O O Si O O O O O Si O Si O O O O Si O Si O Si O O O O O O O O O O O O O O O Hf Hf O O O O O Hf Hf Hf Hf O O O O O O O Hf O Hf Hf O Hf O Hf Hf O O O O O Hf O O O O O O Hf O O O Hf O O Hf Hf O Hf O O Hf O Hf Hf O Hf O O O O O O Hf Hf O O O O O Pa O Pa Pa O O O O Nb Pa O O O O Pa O O Pa O Nb O O O", "tags": "1101111100111111100001001000011101100010000010000010101010100010111001111112221212212121112122112122222122211121121221121211111222122122111222111111111111111111111111111111", "positions_angstrom": [[10.215, 2.837, 11.52], [3.733, 1.76, 12.55], [5.498, 1.942, 7.882], [3.538, 8.437, 14.097], [9.494, 4.164, 10.989], [3.362, 8.146, 9.836], [2.46, 6.854, 9.456], [6.176, 1.805, 11.622], [8.62, 5.064, 6.783], [3.021, 6.167, 8.089], [4.703, 9.327, 11.738], [7.433, 2.65, 15.56], [4.79, 8.141, 10.584], [6.856, 5.14, 13.102], [5.395, 5.201, 15.813], [10.114, 7.463, 12.873], [6.084, 8.426, 15.664], [2.45, 4.68, 5.88], [6.457, 4.384, 8.112], [3.416, 8.642, 6.344], [3.221, 0.674, 7.522], [8.37, 5.882, 9.27], [1.993, 8.897, 7.14], [6.089, 3.212, 7.06], [8.594, 8.753, 16.455], [8.752, 9.887, 7.405], [2.376, 6.126, 6.574], [6.188, 8.374, 7.895], [5.011, 3.895, 6.057], [3.992, 1.557, 9.995], [7.02, 8.916, 16.866], [4.657, 2.312, 11.296], [9.232, 0.253, 6.105], [8.688, 5.553, 10.816], [9.35, 5.313, 14.756], [0.744, 7.982, 7.666], [3.233, 3.182, 7.875], [9.786, 8.64, 7.577], [0.988, 7.471, 9.191], [7.53, 5.58, 7.899], [8.826, 3.444, 6.684], [0.48, 1.343, 7.723], [0.002, 1.269, 6.163], [3.533, 9.895, 5.313], [9.84, 9.063, 12.859], [3.462, 3.5, 6.276], [7.404, 2.807, 6.213], [4.726, 8.61, 7.277], [8.807, 0.345, 8.724], [3.287, 2.171, 5.369], [0.406, 5.556, 20.078], [3.953, 1.818, 8.424], [1.168, 3.204, 12.147], [2.821, 0.724, 5.916], [2.539, 5.707, 10.583], [9.991, 2.781, 5.756], [9.385, 1.975, 12.649], [9.069, 2.975, 8.226], [2.066, 7.7, 14.417], [6.768, 6.92, 7.477], [9.789, 1.638, 8.783], [0.836, 6.633, 6.736], [3.889, 5.337, 11.415], [7.237, 9.408, 7.231], [4.509, 3.905, 10.957], [10.392, 1.842, 10.251], [6.623, 8.194, 18.258], [3.229, 7.18, 5.663], [1.272, 0.677, 5.402], [9.566, 6.727, 11.538], [4.884, 6.627, 11.199], [5.99, 8.459, 9.528], [1.078, 8.602, 15.334], [10.136, 2.602, 16.954], [3.377, 1.636, 18.321], [9.779, 5.207, 24.367], [1.722, 5.213, 24.406], [7.29, 3.465, 22.598], [8.541, 1.27, 16.734], [0.574, -0.043, 23.987], [6.2, 6.47, 13.665], [9.816, 3.456, 22.41], [1.723, 8.706, 24.406], [2.579, 6.907, 18.938], [4.524, 5.219, 24.348], [9.52, -0.019, 20.309], [3.154, 8.711, 22.872], [0.857, 3.537, 20.458], [2.741, 5.663, 17.198], [3.061, 8.695, 20.679], [4.525, 1.718, 24.35], [7.656, 2.527, 18.104], [9.816, 6.959, 22.41], [4.565, 6.963, 22.39], [5.45, 0.426, 14.06], [3.095, 1.807, 20.76], [8.407, 5.214, 22.894], [0.777, 6.218, 17.206], [8.406, 1.714, 22.894], [0.574, 6.959, 23.989], [7.292, 6.966, 22.599], [5.815, -0.033, 23.982], [4.524, 8.716, 24.346], [9.737, 5.333, 18.157], [0.576, 3.458, 23.989], [2.036, -0.041, 22.588], [4.564, 3.462, 22.394], [0.578, 8.991, 19.98], [-0.069, 0.251, 16.121], [1.801, 3.557, 18.696], [5.816, 3.466, 23.981], [8.381, 1.614, 20.781], [2.816, 4.871, 20.783], [6.964, 5.216, 24.411], [7.6, 5.242, 18.508], [2.038, 3.462, 22.592], [9.779, 8.715, 24.366], [4.436, 7.874, 18.992], [1.554, 10.249, 18.005], [1.726, 1.708, 24.406], [4.228, 4.585, 18.13], [5.816, 6.966, 23.979], [0.678, 1.286, 20.134], [2.014, 10.349, 13.192], [1.396, 7.188, 20.506], [7.782, 3.421, 20.079], [5.843, 3.316, 19.659], [3.156, 1.711, 22.874], [6.967, 1.718, 24.416], [7.288, -0.032, 22.6], [3.893, 3.475, 19.803], [6.964, 8.718, 24.412], [3.154, 5.214, 22.874], [2.428, 0.054, 19.858], [2.036, 6.962, 22.587], [8.406, 8.717, 22.893], [8.337, 8.783, 20.739], [8.145, 5.292, 20.851], [6.676, 0.044, 16.989], [4.563, -0.036, 22.393], [9.784, 1.708, 24.363], [9.814, -0.045, 22.407], [7.55, 7.053, 19.91], [4.902, 7.011, 15.075], [1.245, 7.272, 13.07], [5.622, 6.798, 20.062], [0.288, 4.651, 14.421], [3.331, 0.385, 15.926], [4.269, 9.888, 18.682], [-0.019, 8.801, 17.393], [8.469, 0.587, 14.61], [0.075, 0.221, 13.941], [7.148, 2.006, 13.58], [5.139, 2.314, 16.652], [7.266, 5.358, 11.552], [2.69, 6.367, 15.164], [9.207, -0.051, 18.323], [4.64, 0.617, 17.134], [6.316, 4.035, 17.195], [8.865, 5.166, 16.276], [9.334, 7.274, 18.623], [5.99, 3.772, 13.332], [8.25, 4.578, 13.792], [1.526, 1.925, 17.039], [2.46, 3.799, 16.069], [9.405, 6.844, 14.202], [2.121, 3.783, 13.936], [9.686, 3.6, 19.352], [3.965, 10.316, 13.174], [4.168, 7.18, 17.083], [1.283, 1.939, 14.706], [3.474, 5.155, 12.965]]}, "run_times": ["melt and quench of 2 cells with the learned potential PET-MAD, 64 runs (172 atoms): 2,257 to 5,533 s each on 4 vCPUs (AMD EPYC, Intel Xeon).", "r²SCAN relaxation, 128 runs (172 atoms): 308 to 2,374 s each on 16 vCPUs (AMD EPYC, Intel Xeon).", "HSE06 single point, 4 runs (172 atoms): 555 to 691 s each on 16 vCPUs (AMD EPYC)."]}